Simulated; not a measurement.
{"formula": "C7H5KO5S", "space_group": "P-1", "property": "band gap", "method": {"name": "HSE06, without phonons or spin–orbit coupling, but for the values that name the coupling", "program": "dft"}, "notes": ["HSE06's band edges were sought on its k-mesh, at points where the ground state's bands lie at or near their edges, and where its own levels pointed to a narrower gap. So a place that symmetry doesn't fix is usually taken from those bands, and is only rough.", "Coordinates of k are in the reciprocal axes of the conventional cell."], "caution": "The crystal's structure or ground state is in some doubt; see the notes after the results.", "structure": {"cell": {"a": 6.224, "b": 7.496, "c": 9.819, "alpha": 107.57, "beta": 99.72, "gamma": 101.67}, "sites": [["K", "2i", 0.2001, 0.2692, 0.0564], ["H", "2i", -0.0115, 0.8566, 0.2829], ["H", "2i", 0.0734, 0.1996, 0.487], ["H", "2i", 0.2921, 0.6282, 0.8605], ["H", "2i", 0.375, 0.2798, 0.6434], ["H", "2i", 0.4321, 0.323, 0.4095], ["C", "2i", 0.0769, 0.7811, 0.4755], ["C", "2i", 0.1112, 0.8107, 0.3475], ["C", "2i", 0.1835, 0.6946, 0.6946], ["C", "2i", 0.2378, 0.7292, 0.562], ["C", "2i", 0.3091, 0.7856, 0.3054], ["C", "2i", 0.4384, 0.7105, 0.5214], ["C", "2i", 0.4723, 0.7366, 0.3917], ["O", "2i", 0.0055, 0.706, 0.7277], ["O", "2i", 0.2277, 0.9513, 0.1139], ["O", "2i", 0.2614, 0.6219, 0.0244], ["O", "2i", 0.342, 0.6433, 0.772], ["O", "2i", 0.4004, 0.1137, 0.8384], ["S", "2i", 0.3564, 0.8177, 0.1399]], "relaxed_in": "r²SCAN+rVV10", "starting_structure": "a measured one from the Crystallography Open Database"}, "values": {"band_gap_eV": 4.63, "gap_type": "indirect", "valence_top_at": "zone-boundary point k = (0.5, −0.5, 0.5)", "conduction_bottom_at": "near k = (0.21, 0.28, −0.54)", "least_direct_gap_eV": 4.7, "least_direct_gap_at": "near k = (0.3, 0.38, −0.53)", "band_gap_with_spin_orbit_eV": 4.63}, "ground_state": {"method": "r²SCAN+rVV10", "program": "dft", "energy_above_hull_meV_per_atom": 168, "band_gap_eV": 3.86, "magnetic_order": "none"}, "notes_on_the_results": {"notes": ["Spin–orbit coupling doesn't change the gap in r²SCAN on this structure, and so is taken not to change HSE06's.", "The remaining notes are on the crystal's structure and ground state.", "Its volume ends 5% smaller than in the measured structure from which it began."], "on_the_method": {"known_error": "In our tests on crystals other than halides to which it gave 4 to 6 eV, HSE06 missed 14 measured band gaps by 0.4 eV on average, nearly always too narrow, and 28 edges of absorption by as much, either way."}}, "run_times": {"this_property": ["HSE06 single point with band energies (38 atoms, 18 k-points, bands at 8 k-points): 34 s on 16 vCPUs (AMD EPYC).", "r²SCAN single point, 2 runs (38 atoms): 15 s (120 k-points) and 21 s (36 k-points) on 16 vCPUs.", "r²SCAN single point with band energies, 3 runs (38 atoms, 36 k-points): from 13 s (bands at 30 k-points) to 22 s (bands at 118 k-points) on 16 vCPUs (AMD EPYC), summing to 51 s.", "r²SCAN+SOC single point with band energies (38 atoms, 36 k-points, with a search for the band edges over many further k-points): 32 s on 16 vCPUs (AMD EPYC).", "Together these used 41 vCPU-minutes.", "Of these, the runs added for a study of the band edges with spin–orbit coupling (methods run: r²SCAN, r²SCAN+SOC) used 32 vCPU-minutes.", "A calculation may also rest on runs that weren't added for it."]}}